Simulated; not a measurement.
{"formula": "BaZnTi2O6", "space_group": "C2/c", "property": "relaxed structure and formation energy", "method": {"name": "r²SCAN", "program": "dft", "known_error": "On oxides and halides in our tests, it missed measured formation enthalpies by 0.07 eV per atom and volumes by 1% on average. Its competing phases and elements may have used any of our builds. Put on one zero, their energies agreed within 0.13 meV per atom in nine of ten, but about one magnetic run in fifty ended in another state."}, "notes": ["A learned potential took the relaxation's first steps, and DFT finished it. No distortion of lower symmetry was looked for, except any that an order of spins or orbitals brings, so the crystal may be unstable against one.", "The hull is built from a list of measured and predicted phases of these elements, in the same method. Most of those were relaxed by a learned potential and then loosely by DFT, which in a few left the potential's cell as it was.", "In our tests the cohesive energies of 22 transition metals missed by 0.4 eV per atom on average, and a compound carries its elements' errors in proportion.", "A label such as O1 counts that element's sites, in the structure's order.", "The formation energy is relative to bcc Ba, hcp Zn, ω-Ti (lower in r²SCAN than its usual form) and O₂ molecules.", "Our list of phases has no other structure of this formula, so none was compared.", "In a wide-gap oxide of Ti, V, Nb, Ta, Mo or W, the gap in r²SCAN is typically 0 to 15% below the measured edge of absorption, by our tests."], "values": {"formation_energy_eV_per_atom": -2.966, "energy_above_hull_meV_per_atom": 78, "cohesive_energy_eV_per_atom": 5.96, "band_gap_eV": 3.62, "gap_is_direct": false, "least_direct_gap_eV": 3.65, "density_g_per_cm3": 4.25, "volume_Å3_per_atom": 15.42, "magnetic_order": "none", "dimensions_of_bonding": 3, "is_polar": false, "nearest_neighbours_Å": {"Ti–O": 1.78, "Zn–O": 1.92, "Ba–O": 2.66}, "neighbours": {"Ba": "8 O (6 at 2.66 to 2.71 and 2 at 3.32 Å)", "Zn": "4 O (2 at 1.92 and 2 at 1.99 Å) [ZnO₄, with angles of 93, 102, 115 and 126°]", "Ti": "5 O (4 at 1.78 to 1.95 and 1 at 2.25 Å) [TiO₅ trigonal bipyramid]", "O1": "1 Ti at 1.78 Å, 1 Zn at 1.92 Å (Ti–O–Zn 140°) and 1 Ba at 2.68 Å", "O2": "3 Ti (1 at 1.87, 1 at 1.95 and 1 at 2.25 Å, the nearest two 145° apart) and 1 Ba at 3.32 Å", "O3": "1 Ti at 1.81 Å, 1 Zn at 1.99 Å (Ti–O–Zn 130°) and 2 Ba at 2.66 and 2.71 Å"}, "shortest_distances_of_other_pairs_Å": {"Ti–Ti": 3.13, "Ba–Zn": 3.38, "Zn–Ti": 3.44, "Ba–Ti": 3.78}, "lowest_mixture_of_other_formulas": [{"formula": "Ba4Ti13O30", "space_group": "Cmce", "share_of_atoms": 0.522, "formation_energy_eV_per_atom": -3.389, "structure_is_from": "the Materials Project"}, {"formula": "BaTiO3", "space_group": "R3m", "share_of_atoms": 0.278, "formation_energy_eV_per_atom": -3.408, "structure_is_from": "the Materials Project"}, {"formula": "ZnO", "space_group": "P6_3mc", "share_of_atoms": 0.2, "formation_energy_eV_per_atom": -1.636, "structure_is_from": "the Materials Project"}], "energy_above_that_mixture_meV_per_atom": 78}, "structure": {"cell": {"a": 9.165, "b": 11.567, "c": 6.374, "beta": 114.13}, "sites": [["Ba", "4e", 0, 0.1096, 0.25], ["Zn", "4e", 0, 0.7934, 0.25], ["Ti", "8f", 0.1414, 0.4229, 0.1614], ["O", "8f", 0.0849, 0.2821, 0.0435], ["O", "8f", 0.12, 0.4609, 0.4462], ["O", "8f", 0.1427, 0.0881, 0.7056]], "relaxed_in": "r²SCAN", "before_relaxation": {"source": "a calculated one from the Alexandria database", "space_group": "C2/c", "cell": {"a": 9.298, "b": 11.69, "c": 6.448, "beta": 114.1}, "sites": [["Ba", "4e", 0, 0.1095, 0.25], ["Zn", "4e", 0, 0.793, 0.25], ["Ti", "8f", 0.1415, 0.4232, 0.1612], ["O", "8f", 0.0834, 0.2827, 0.0444], ["O", "8f", 0.1203, 0.4627, 0.4446], ["O", "8f", 0.1436, 0.0883, 0.7058]]}}, "notes_on_the_results": {"notes": ["Through its 8 O, Ba shares edges with 2 Ba, 3 Zn and 4 Ti, and corners with 4 Ti. Through its 4 O, Zn shares edges with 3 Ba, and corners with 4 Ti. Through its 5 O, Ti shares edges with 2 Ba and 2 Ti, and corners with 2 Ba, 2 Zn and 2 Ti (Ti–O–Ti 145°).", "No moments survive from a start with parallel spins.", "The band gap is indirect, from the zone-boundary point k = (0, 1, 0) to Γ. The least direct gap lies at the zone-boundary point k = (0, 1, 0). Here k is in the reciprocal axes of the conventional cell."]}, "run_times": {"relaxation_and_ground_state": ["The learned potential PET-MAD, first guess at the structure, which DFT may not use (20 atoms): 21 s on 4 vCPUs (AMD EPYC).", "r²SCAN single point (20 atoms, 36 k-points, spin-polarised): 24 s on 4 vCPUs (AMD EPYC).", "r²SCAN single point (20 atoms, 150 k-points): 10 s on 16 vCPUs (AMD EPYC).", "r²SCAN relaxation (20 atoms, 36 k-points, 6 steps): 9 s on 16 vCPUs (AMD EPYC).", "r²SCAN single point with band energies, 2 runs (20 atoms, 36 k-points): 9 s (bands at 29 k-points) and 15 s (bands at 88 k-points) on 16 vCPUs (AMD EPYC).", "r²SCAN single point with band energies (20 atoms, 36 k-points, bands at 15 k-points): 14 s on 4 vCPUs (AMD EPYC).", "Together these used 15 vCPU-minutes."]}}